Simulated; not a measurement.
{"formula": "Cu2MnAl", "space_group": "Fm-3m", "property": "orbital make-up of the electronic states", "method": {"name": "r²SCAN, with Löwdin's projections of the states", "program": "our DFT code", "known_error": "In our tests on 61 crystals, our DFT code and VASP agreed within 0.05 eV on a centre and 1 point on a share nine times in ten, but another choice of orbitals often changes a share by 10 to 60% of itself, and typically moves a centre by 0.1 eV, or by 0.3 for an early metal's d and 0.7 for a metal's p."}, "notes": ["Our DFT code projects the states on free atoms' orbitals, made orthogonal by Löwdin's method, and our own script averages over energy, so counts and shares are approximate.", "A shell's centre is the mean energy of the middle 80% of its filled states, over all its element's atoms, and its marks are the means around their 10% and 90% points. Its count includes its share of the bonds, so a formally empty shell has one too.", "Energies are from the Fermi level, and states are counted down to −12 eV, or −17 for Al 3p. A shell may have gaps between its marks, so its centre is a mean and needn't be a level. Weight in a distant band can pull a mark far out, and the centre too.", "Densities of states are of both spins, and are converged to about 5%, except beside narrow peaks and in dips. Those at the Fermi level are averaged over about 0.1 eV, so beside a steep edge they take in its tail.", "The rest of the states lies in shells that aren't named, such as most elements' outer s, or in no orbital, as between the atoms. Most metals' empty p shells aren't projected on, so their neighbours' counts and shares take in part of that weight.", "The remaining notes are on the crystal's structure and ground state.", "r²SCAN can give a metal moments that are too large, or that the real one lacks, and can choose the wrong order."], "structure": {"cell": {"a": 5.907}, "sites": [["Cu", "8c", 0.25, 0.25, 0.25], ["Mn", "4a", 0, 0, 0], ["Al", "4b", 0.5, 0.5, 0.5]], "relaxed_in": "r²SCAN", "starting_structure": "a measured one from the Crystallography Open Database"}, "values": {"filled_shells": {"Cu 3d": {"electrons_per_atom": 9.7, "centre_eV": -3.69, "lower_mark_eV": -4.8, "upper_mark_eV": -2.5}, "Mn 3d": {"electrons_per_atom": 5.6, "centre_eV": -3.09, "lower_mark_eV": -5.0, "upper_mark_eV": -1.2}, "Al 3p": {"electrons_per_atom": 3.0, "centre_eV": -3.69, "lower_mark_eV": -7.0, "upper_mark_eV": -0.7}}, "states_at_the_fermi_level_per_eV_per_atom": 0.3, "mean_states_per_eV_per_atom_in_ranges_from_the_fermi_level": {"−1.5 to 0 eV": 0.4, "−0.3 to 0 eV": 0.37, "0 to 0.3 eV": 0.27, "0 to 1.5 eV": 0.32}, "shares_at_the_fermi_level_percent": {"Mn 3d": 34, "Al 3p": 26, "Cu 3d": 13, "the rest": 27}, "states_at_the_fermi_level_per_eV_per_atom_of_its_element": {"Cu 3d": 0.081, "Mn 3d": 0.41, "Al 3p": 0.32}}, "ground_state": {"method": "r²SCAN", "program": "our DFT code", "energy_above_hull_meV_per_atom": 0, "magnetic_order": "ferromagnetic"}, "notes_on_the_results": {"notes": ["Within 1.5 eV of the Fermi level the density of states, per eV and atom and averaged over about 0.1 eV, is highest (0.88) at the upper end of that range. Within 1.5 eV of the Fermi level it is lowest (0.26) at +0.35 eV."]}, "run_times": {"this_property": ["Our DFT code, r²SCAN single point with density of states (4 atoms, 10×10×10 k-mesh, 19×19×19 k-mesh for the density of states, spin-polarised): 17 s on 4 vCPUs (AMD EPYC)."]}}